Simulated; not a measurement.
{"formula": "Zn2TiO4", "space_group": "C2/m", "property": "orbital make-up of the electronic states", "method": {"name": "r²SCAN, with Löwdin's projections of the states", "program": "our DFT code", "known_error": "In our tests on 61 crystals, our DFT code and VASP agreed within 0.05 eV on a centre and 1 point on a share nine times in ten, but another choice of orbitals often changes a share by 10 to 60% of itself, and typically moves a centre by 0.1 eV, or by 0.3 for an early metal's d and 0.7 for a metal's p."}, "notes": ["Our DFT code projects the states on free atoms' orbitals, made orthogonal by Löwdin's method, and our own script averages over energy, so counts and shares are approximate.", "A shell's centre is the mean energy of the middle 80% of its filled states, over all its element's atoms, and its marks are the means around their 10% and 90% points. Its count includes its share of the bonds, so a formally empty shell has one too.", "What a shell has below the lowest energy that is counted, as in the 2s bands of N, O and F, is left out, so its count can be short.", "In our tests against measurement (in arXiv:1505.05245 and arXiv:2007.11150), r²SCAN put the d states of Zn and Cd 1.6 to 3.2 eV too high.", "Energies are from the valence-band top, and states are counted down to −12 eV, or −17 for Zn 3d. A shell may have gaps between its marks, so its centre is a mean and needn't be a level. Weight in a distant band can pull a mark far out, and the centre too.", "The shares of the highest filled and the lowest empty state are means over any states that are degenerate with them. Those within 0.3 eV can differ, since a flatter band nearby can outweigh that state.", "The rest of the states lies in shells that aren't named, such as most elements' outer s, or in no orbital, as between the atoms. Most metals' empty p shells aren't projected on, so their neighbours' counts and shares take in part of that weight.", "The remaining notes are on the crystal's structure and ground state.", "The gap in r²SCAN is typically 20 to 30% too narrow, by our tests."], "caution": "The crystal's structure or ground state is in some doubt; see the notes after the results.", "structure": {"cell": {"a": 10.548, "b": 3.067, "c": 5.178, "beta": 109.96}, "sites": [["Zn", "4i", 0.3303, 0, 0.3796], ["Ti", "2a", 0, 0, 0], ["O", "4i", 0.1348, 0, 0.3698], ["O", "4i", 0.4053, 0, 0.0986]], "relaxed_in": "r²SCAN", "starting_structure": "a calculated one from the Alexandria database"}, "values": {"filled_shells": {"Zn 3d": {"electrons_per_atom": 9.9, "centre_eV": -4.64, "lower_mark_eV": -5.7, "upper_mark_eV": -2.2}, "Ti 3d": {"electrons_per_atom": 1.9, "centre_eV": -3.37, "lower_mark_eV": -5.6, "upper_mark_eV": -1.4}, "O 2p": {"electrons_per_atom": 5.2, "centre_eV": -2.73, "lower_mark_eV": -5.6, "upper_mark_eV": -0.6}}, "shares_within_0.3_eV_of_the_valence_band_top_percent": {"O 2p": 84, "Zn 3d": 13, "Ti 3d": 1, "the rest": 2}, "shares_within_0.3_eV_of_the_conduction_band_bottom_percent": {"Ti 3d": 80, "O 2p": 11, "the rest": 8}, "shares_of_the_highest_filled_state_percent": {"O 2p": 83, "Zn 3d": 16, "the rest": 1}, "shares_of_the_lowest_empty_state_percent": {"Ti 3d": 82, "O 2p": 8, "the rest": 10}}, "ground_state": {"method": "r²SCAN", "program": "our DFT code", "energy_above_hull_meV_per_atom": 72, "magnetic_order": "none"}, "notes_on_the_results": {"notes": ["The remaining notes are on the crystal's structure and ground state.", "Another structure of this formula, a measured one (COD 1544334) in space group P4_322, lies 60 meV per atom below the crystal."]}, "run_times": {"this_property": ["Our DFT code, r²SCAN single point with density of states (7 atoms, 405 k-points, 4,332-point k-mesh for the density of states): 18 s on 16 vCPUs (AMD EPYC)."]}}